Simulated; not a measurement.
{"formula": "Cs2ZnCrS4", "space_group": "Fddd", "property": "effective masses", "method": {"name": "r²SCAN+rVV10 without spin–orbit coupling or phonons, as the bare bands' conductivity masses, averaged over each edge's carriers at 300 K", "program": "The DFT code and BoltzTraP2 26.3.1"}, "notes": ["A carrier's mass is the harmonic mean over directions.", "The distance to the next band is the least at one k-point, among the states within 0.1 eV of the edge.", "The masses are averaged over magnetic domains.", "The moments are held in their order, which a real crystal may have lost at 300 K. Another order, even of nearly the same energy, can halve or double a heavy mass.", "Values are capped at 50 mₑ. A heavier mass is only rough, and the interpolation's noise can make it far too light.", "The remaining notes are on the crystal's structure and ground state.", "Without a U, the gap in r²SCAN+rVV10 of a compound with moments on an open d shell can be several times too narrow.", "r²SCAN+rVV10 can choose the wrong magnetic order, or give one to a crystal that really has none."], "caution": "Some of these results are doubtful; see the notes after them.", "values": {"electron_mass_mₑ": 6.7, "electron_masses_by_direction_mₑ": {"along a": 3.4, "along b": 7.1, "along c": "over 50"}, "electron_density_of_states_mass_mₑ": 7.6, "effective_density_of_conduction_states_at_300_K_per_cm3": 5.3e+20, "distance_to_the_next_conduction_band_of_its_spin_eV": 0.0, "hole_mass_mₑ": 18, "hole_masses_by_direction_mₑ": {"along b": 9.9, "along a": 26, "along c": 38}, "hole_density_of_states_mass_mₑ": 9.9, "effective_density_of_valence_states_at_300_K_per_cm3": 7.9e+20, "distance_to_the_next_valence_band_of_its_spin_eV": 0.0}, "structure": {"origin_choice": 2, "cell": {"a": 5.703, "b": 13.587, "c": 24.264}, "sites": [["Cs", "16g", 0.125, 0.125, 0.3011], ["Zn", "8a", 0.125, 0.125, 0.125], ["Cr", "8b", 0.125, 0.125, 0.625], ["S", "32h", 0.1072, 0.2834, 0.8244]], "relaxed_in": "r²SCAN+rVV10", "starting_structure": "a calculated one from the Alexandria database"}, "ground_state": {"method": "r²SCAN+rVV10", "program": "dft", "energy_above_hull_meV_per_atom": 38, "magnetic_order": "antiferromagnetic"}, "notes_on_the_results": {"notes": ["Electrons: 3.44 mₑ along a, 7.11 along b and 52 along c, with a harmonic mean of 6.66. Their density-of-states mass, with all bands and valleys, is 7.60 mₑ. At the edge's own wavevector, the next band of its spin lies 0.05 eV higher. Among the states within 0.1 eV of the edge, that vertical distance falls to zero.", "The gap of these bands, 1.32 eV, is well under HSE06's, 2.43, but HSE06 can overstate the gaps of such compounds, so either may be the nearer.", "The magnetic cell is twice as large as the crystal's primitive cell. That folds the bands, so the next band can be the same one, brought from another wavevector."], "on_the_method": {"known_error": "We have no test on magnets or on bands as narrow as its electrons' and holes', whose masses depend strongly on the functional, and whose real carriers often hop as small polarons."}}, "run_times": {"this_property": ["r²SCAN+rVV10 single point with band energies, 6 runs (32 atoms, 60 k-points, spin-polarised): from 1.7 min (bands at 1 k-point) to 9.9 min (bands at 320 k-points) on 16 vCPUs (Intel Xeon), summing to 31 min.", "BoltzTraP2, band interpolation and Boltzmann transport (32 atoms, 20 bands, 368 irreducible k-points): 5 s on 4 vCPUs (AMD EPYC).", "Together these used 8.3 vCPU-hours."]}}